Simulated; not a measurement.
{"formula": "Cs4CdZnSn2", "space_group": "C2/m", "property": "effective masses", "method": {"name": "r²SCAN without spin–orbit coupling or phonons, as the bare bands' conductivity masses, averaged over each edge's carriers at 300 K", "program": "The DFT code and BoltzTraP2 26.3.1", "known_error": "In our tests against HSE06 with spin–orbit coupling, r²SCAN's mean masses were 8% off for the electrons of 12 semiconductors and 13% off for the holes of nine, which were mostly too light."}, "notes": ["A carrier's mass is the harmonic mean over directions.", "The distance to the next band is the least at one k-point, among the states within 0.1 eV of the edge."], "structure": {"cell": {"a": 8.54, "b": 12.077, "c": 7.061, "beta": 90.74}, "sites": [["Cs", "8j", 0.1539, 0.3338, 0.7494], ["Cd", "2a", 0, 0, 0], ["Zn", "2c", 0, 0, 0.5], ["Sn", "4i", 0.235, 0, 0.7368]], "relaxed_in": "r²SCAN", "starting_structure": "a calculated one from the Open Quantum Materials Database"}, "values": {"electron_mass_mₑ": 0.65, "electron_masses_by_direction_mₑ": {"along b": 0.49, "at 17° from the normal to the bc plane": 0.64, "at 17° from c": 0.96}, "electron_density_of_states_mass_mₑ": 0.69, "effective_density_of_conduction_states_at_300_K_per_cm3": 1.4e+19, "conduction_bottom_at": "Γ", "distance_to_the_next_conduction_band_eV": 0.36, "hole_mass_mₑ": 1.3, "hole_masses_by_direction_mₑ": {"along b": 0.79, "at 4° from c": 1.8, "at 4° from the normal to the bc plane": 2.4}, "hole_density_of_states_mass_mₑ": 1.3, "effective_density_of_valence_states_at_300_K_per_cm3": 3.8e+19, "valence_top_at": "Γ", "distance_to_the_next_valence_band_eV": 0.45}, "ground_state": {"method": "r²SCAN", "program": "dft", "energy_above_hull_meV_per_atom": 2, "magnetic_order": "none"}, "notes_on_the_results": {"notes": ["The remaining notes are on the crystal's structure and ground state.", "At its size, the gap in r²SCAN is typically 20 to 40% too narrow, by our tests, and can be under half the real one."]}, "run_times": {"this_property": ["r²SCAN single point with band energies, 2 runs (8 atoms, 72 k-points): 27 s (bands at 48 k-points) and 29 s (bands at 38 k-points) on 4 vCPUs (Intel Xeon).", "r²SCAN single point with band energies, 4 runs (8 atoms, 72 k-points): from 8 s (bands at 262 k-points) to 25 s (bands at 320 k-points) on 16 vCPUs, summing to 77 s.", "BoltzTraP2, band interpolation and Boltzmann transport (8 atoms, 6 bands, 600 irreducible k-points): 17 s on 4 vCPUs (Intel Xeon).", "Together these used 25 vCPU-minutes."]}}